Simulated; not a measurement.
{"formula": "RbBiGeO4", "space_group": "P2_1/m", "property": "refractive index and optical absorption", "method": {"name": "r²SCAN with spin–orbit coupling, by independent particles, with the shift that would give HSE06's gap without the coupling, and without excitons, local fields or phonons", "program": "dft", "known_error": "In our tests it missed 15 measured gaps of compounds of Tl, Pb or Bi by 0.4 eV on average, mostly too low, and eight refractive indices were 4% too high."}, "notes": ["Each transition is smeared by 0.1 eV, which limits how well an onset is placed.", "The remaining notes are on the crystal's structure and ground state.", "With spin–orbit coupling a gap in r²SCAN is usually too narrow, so it needn't be nearer the real one than the gap without."], "values": {"refractive_index_at_long_wavelengths": 1.84, "electronic_permittivity": 3.4, "refractive_index_at_589_nm": 1.89, "refractive_index_at_589_nm_by_polarisation": {"at 6° from c": 1.86, "along b": 1.88, "nearly perpendicular to the bc plane": 1.94}, "birefringence_at_long_wavelengths": 0.068, "birefringence_at_589_nm": 0.08, "abbe_number": 23, "onset_of_direct_absorption_at_1_per_μm_eV": 4.17, "onset_above_band_gap_eV": 0.0, "onset_of_direct_absorption_at_10_per_μm_eV": 4.46, "direct_absorption_at_589_nm_per_μm": 0, "efficiency_of_an_ideal_solar_cell_0.5_μm_thick_by_direct_absorption_percent": 0.0}, "structure": {"cell": {"a": 6.303, "b": 5.892, "c": 7.606, "beta": 110.43}, "sites": [["Rb", "2e", 0.1987, 0.25, 0.4569], ["Bi", "2e", 0.2769, 0.25, 0.9864], ["Ge", "2e", 0.7652, 0.25, 0.8238], ["O", "2e", 0.9288, 0.25, 0.683], ["O", "2e", 0.9726, 0.25, 0.0555], ["O", "4f", 0.4132, 0.5119, 0.1974]], "relaxed_in": "r²SCAN", "starting_structure": "a calculated one from the Alexandria database"}, "ground_state": {"method": "r²SCAN", "program": "dft", "energy_above_hull_meV_per_atom": 25, "magnetic_order": "none"}, "notes_on_the_results": {"notes": ["Every transition is moved up by 0.77 eV, which without the coupling would make the least direct gap 4.57 eV, as in HSE06. The coupling narrows r²SCAN's least direct gap by 0.40 eV, to 3.40 eV, which the shift makes 4.17 eV. It narrows r²SCAN's band gap by 0.37 eV, and the same change turns the 4.54 eV in HSE06 into 4.17 eV.", "The polarisations' onsets lie close together: their spread, from where one reaches 1 per μm to where all do, is 0.06 eV.", "Up to 11 eV, the mean ε₂, smoothed by 0.1 eV, has peaks of 2.3 at 5.0 eV, 3.4 at 6.2 eV, 3.3 at 7.4 eV and 2.2 at 10.5 eV.", "Without the coupling, by the same functional and shift, absorption would reach 1 per μm at 4.57 eV, which is 0.03 eV above its band gap of 4.54 eV; the spread between polarisations would be 0.31 eV; the index at 589 nm would be 1.87; the Abbe number would be 27.4; a film's efficiency would be 0.0%.", "The remaining notes are on the crystal's structure and ground state.", "Without spin–orbit coupling, a wide gap in r²SCAN of an oxide of Bi is typically within about 10% of the measured edge of absorption."]}, "run_times": {"this_property": ["r²SCAN single point (14 atoms, 36 k-points): 9 s on 4 vCPUs (Intel Xeon).", "HSE06 single point with band energies (14 atoms, 24 k-points, bands at 8 k-points): 19 s on 16 vCPUs (Intel Xeon).", "r²SCAN+SOC single point with band energies (14 atoms, 36 k-points, with a search for the band edges over many further k-points): 7 s on 16 vCPUs (AMD EPYC).", "r²SCAN+SOC single point with independent-particle optics (14 atoms, 64 k-points, 1,728-point k-mesh for the optics, 228 bands): 15 min on 16 vCPUs (Intel Xeon).", "r²SCAN single point with independent-particle optics (14 atoms, 64 k-points, 1,728-point k-mesh for the optics, 114 bands): 42 s on 16 vCPUs (AMD EPYC).", "r²SCAN single point with independent-particle optics (14 atoms, 72 k-points, 36-point k-mesh for the optics, 114 bands, k·p interpolation between the k-points): 40 s on 4 vCPUs (AMD EPYC).", "Together these used 4.4 vCPU-hours."]}}